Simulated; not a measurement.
{"formula": "HfV2Ni9", "space_group": "P4/mmm", "property": "orbital make-up of the electronic states", "method": {"name": "r²SCAN, with Löwdin's projections of the states", "program": "our DFT code", "known_error": "In our tests on 61 crystals, our DFT code and VASP agreed within 0.05 eV on a centre and 1 point on a share nine times in ten, but another choice of orbitals often changes a share by 10 to 60% of itself, and typically moves a centre by 0.1 eV, or by 0.3 for an early metal's d and 0.7 for a metal's p."}, "notes": ["Our DFT code projects the states on free atoms' orbitals, made orthogonal by Löwdin's method, and our own script averages over energy, so counts and shares are approximate.", "A shell's centre is the mean energy of the middle 80% of its filled states, over all its element's atoms, and its marks are the means around their 10% and 90% points. Its count includes its share of the bonds, so a formally empty shell has one too.", "Energies are from the Fermi level, and states are counted down to −12 eV, or −17 for Hf 5d and V 3d. A shell may have gaps between its marks, so its centre is a mean and needn't be a level. Weight in a distant band can pull a mark far out, and the centre too.", "Densities of states are of both spins, and are converged to about 5%, except beside narrow peaks and in dips. Those at the Fermi level are averaged over about 0.1 eV, so beside a steep edge they take in its tail.", "The rest of the states lies in shells that aren't named, such as most elements' outer s, or in no orbital, as between the atoms. Most metals' empty p shells aren't projected on, so their neighbours' counts and shares take in part of that weight.", "These states are calculated without spin–orbit coupling, which would split Hf 5d.", "The remaining notes are on the crystal's structure and ground state.", "r²SCAN can give a metal moments that are too large, or that the real one lacks, and can choose the wrong order."], "values": {"filled_shells": {"Hf 5d": {"electrons_per_atom": 3.3, "centre_eV": -3.73, "lower_mark_eV": -5.5, "upper_mark_eV": -1.6}, "V 3d": {"electrons_per_atom": 3.9, "centre_eV": -2.73, "lower_mark_eV": -4.9, "upper_mark_eV": -0.3}, "Ni 3d": {"electrons_per_atom": 8.8, "centre_eV": -2.5, "lower_mark_eV": -4.2, "upper_mark_eV": -1.1}}, "states_at_the_fermi_level_per_eV_per_atom": 0.77, "mean_states_per_eV_per_atom_in_ranges_from_the_fermi_level": {"−1.5 to 0 eV": 1.03, "−0.3 to 0 eV": 0.59, "0 to 0.3 eV": 0.86, "0 to 1.5 eV": 1.1}, "shares_at_the_fermi_level_percent": {"V 3d": 49, "Ni 3d": 41, "Hf 5d": 2, "the rest": 9}, "states_at_the_fermi_level_per_eV_per_atom_of_its_element": {"Hf 5d": 0.17, "V 3d": 2.26, "Ni 3d": 0.42}}, "structure": {"cell": {"a": 3.596, "c": 10.714}, "sites": [["Hf", "1a", 0, 0, 0], ["V", "2g", 0, 0, 0.3392], ["Ni", "1c", 0.5, 0.5, 0], ["Ni", "2e", 0, 0.5, 0.5], ["Ni", "2h", 0.5, 0.5, 0.3382], ["Ni", "4i", 0, 0.5, 0.1779]], "relaxed_in": "r²SCAN", "starting_structure": "a calculated one from the Alexandria database"}, "ground_state": {"method": "r²SCAN", "program": "our DFT code", "energy_above_hull_meV_per_atom": 70, "magnetic_order": "antiferromagnetic"}, "notes_on_the_results": {"notes": ["Within 1.5 eV of the Fermi level the density of states, per eV and atom and averaged over about 0.1 eV, is highest (2.00) at the lower end of that range. Within 1.5 eV of the Fermi level it is lowest (0.25) at −0.35 eV."]}, "run_times": {"this_property": ["Our DFT code, r²SCAN single point with density of states (24 atoms, 196 k-points, 1,014-point k-mesh for the density of states, spin-polarised): 2.5 min on 16 vCPUs (Intel Xeon)."]}}